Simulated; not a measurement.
{"formula": "Na2MnP2O7", "space_group": "P-1", "property": "lattice thermal conductivity", "of": {"temperature_K": 300}, "method": {"name": "the phonons' Boltzmann equation with three-phonon, four-phonon and isotope scattering but none by spins, and wave-like tunnelling between branches, on forces from r²SCAN+U", "program": "The DFT code, phono3py 4.13 and FourPhonon 1.3, with our own scripts for the force constants", "known_error": "In our tests near 300 K, some in PBEsol, crystals that were too anharmonic for this method or had imaginary modes came out at 0.3 to 4 times the measured value."}, "notes": ["The crystal is taken as perfectly ordered, and any mixing of its elements on one kind of site, as in a solid solution, would usually lower the conductivity, and greatly if their masses differ widely.", "The forces are those of the antiferromagnetic state that was calculated, at 0 K. Heat that the spins carry is left out, and so is their scattering of phonons. That scattering would lower the lattice's part, above all where the spins are disordered. In our test at 300 K, MnF₂, MnO and MnTe, and NiO and Fe₂O₃ with a U, came out at 0.7 to 1.4 times their measured conductivities, but Cr₂O₃ at 3.4 times.", "An element's sites are numbered in the order in which the structure lists them.", "Wavevectors q are in the reciprocal axes of the conventional cell.", "The remaining notes are on the crystal's structure and ground state.", "In our tests on oxides of divalent Mn or Ni, the gap in r²SCAN with a U was mostly too narrow, by up to 1.8 eV.", "r²SCAN+U can choose the wrong magnetic order, or give one to a crystal that really has none."], "caution": "Some of these results are doubtful; see the notes after them.", "values": {"conductivity_W_per_m_K": null}, "structure": {"cell": {"a": 5.319, "b": 6.569, "c": 9.407, "alpha": 109.88, "beta": 95.32, "gamma": 106.5}, "sites": [["Na", "2i", 0.1275, 0.2827, 0.0367], ["Na", "2i", 0.349, 0.645, 0.7316], ["Mn", "2i", 0.0865, 0.0975, 0.3611], ["P", "2i", 0.2552, 0.6627, 0.3899], ["P", "2i", 0.4288, 0.8267, 0.1318], ["O", "2i", 0.0616, 0.7998, 0.4187], ["O", "2i", 0.1005, 0.406, 0.3303], ["O", "2i", 0.2644, 0.9878, 0.164], ["O", "2i", 0.2718, 0.0458, 0.8261], ["O", "2i", 0.3254, 0.6412, 0.9713], ["O", "2i", 0.3773, 0.6822, 0.2434], ["O", "2i", 0.4852, 0.744, 0.524]], "relaxed_in": "r²SCAN+U (U = 1.7 eV on Mn)", "starting_structure": "a calculated one from the Materials Project"}, "ground_state": {"method": "r²SCAN+U", "program": "dft", "energy_above_hull_meV_per_atom": 3, "magnetic_order": "antiferromagnetic"}, "notes_on_the_results": {"notes": ["The conductivity isn't settled, since at 300 K the calculated widths of its phonons are on average 20.7% of their frequencies, counting none as over 100%, and we trust this perturbation theory only up to 8%. Without four-phonon scattering, whose calculated rates are unsure once they are so high, the mean width would be 9.9%. The fitted force constants give no imaginary phonon.", "The solution itself came to 0.90 W/(m K), as a mean over directions. That and the figures below may be far off, and count as no values. In our tests, crystals that were too anharmonic mostly came out at 0.4 to 0.9 times their measured conductivities, but CuI at 4 times. The force constants were fitted to the forces in 70 randomly displaced supercells, with Born charges found by perturbation theory with PBEsol+U, on the crystal as relaxed in that, with a U of 3.9 eV on Mn.", "By direction, the solution came to 0.86 W/(m K) along a, 0.87 along b and 0.99 along c, and its principal values are 0.79, 0.90 and 1.03. The lowest lies 36° from b.", "The heat capacity is 2.41 MJ/(m³ K). In displacements as large as classical thermal motion's, the cubic forces are 14% of the harmonic ones. The strongest bonds set that figure, which says little of a loosely held atom. Over all the modes, most of which carry little heat, the phonons' widths are on average 20.7% of their frequencies, and would be 9.9% without four-phonon scattering. Four-phonon collisions make 35% of the scattering of those that carry the heat.", "Half of the heat is carried by phonons below 158 cm⁻¹, and nine tenths below 561, in a spectrum that reaches 1233 and whose widest gap runs from 708 to 923. Half is carried by free paths of over 0.42 nm, in modes that hold 7.3% of the heat capacity. Half is carried by phonons that are faster than 1.5 km/s, and half by those that live longer than 0.30 ps. These medians follow whichever modes still carry the heat, so more scattering can raise them.", "By frequency, in steps of 100 cm⁻¹ from zero, the shares of the heat are 35, 23, 18, 3, 1, 14, 0, 0, 0 and 1%, with 4% above 1000. By branch, counted from the lowest at each wavevector, the first 6 carry 8, 17, 3, 2, 2 and 2%, and the other 66 together 67%.", "These are the 8 modes with the largest shares of the heat on this mesh of 245 wavevectors, each with its number of equivalent wavevectors, its frequency, speed and lifetime, and their joint share: branch 2 at q = (0, 1/7, 0), ×2, 27 cm⁻¹, 3.3 km/s, 4.2 ps, 4.3%; branch 2 at q = (0, 1/7, −1/5), ×2, 30 cm⁻¹, 3.6 km/s, 1.9 ps, 2.5%; branch 2 at q = (0, 0, 1/5), ×2, 25 cm⁻¹, 3.4 km/s, 2.2 ps, 2.4%; branch 1 at q = (0, 0, 1/5), ×2, 23 cm⁻¹, 3.7 km/s, 1.5 ps, 1.9%; branch 2 at q = (1/7, 0, −1/5), ×2, 42 cm⁻¹, 3.2 km/s, 1.3 ps, 1.4%; branch 2 at q = (1/7, 0, 0), ×2, 31 cm⁻¹, 3.2 km/s, 0.97 ps, 1.2%; branch 2 at q = (0, 0, 2/5), ×2, 49 cm⁻¹, 2.9 km/s, 1.5 ps, 0.9%; branch 1 at q = (1/7, 0, 0), ×2, 24 cm⁻¹, 2.7 km/s, 0.99 ps, 0.9%. The modes nearest Γ also stand for the longer waves that the mesh misses, so their shares, and those of the lowest frequencies, depend on the mesh. The four-phonon rates are sampled at random, so the lifetime and share of a mode that is scattered mostly that way can be far off.", "It would be 22% higher without four-phonon scattering, the same with one isotope of each element, and the same by relaxation times, which treat every collision as resisting the flow. Tunnelling between modes gives 77% of it, or 0.70 W/(m K), which is left out of the shares of the heat above. In grains of 100 nm, whose walls scatter every phonon, it is 0.90 W/(m K), or 100% as much. That includes 0.70 W/(m K) of tunnelling, which was calculated again with the walls' scattering added to the modes' widths. Of the heat in those grains, tunnelling aside, half is carried below 161 cm⁻¹ and nine tenths below 562, and the lowest three branches carry 26%. With tunnelling, the conductivity within such a grain is 0.86 W/(m K) along a, 0.87 along b and 0.99 along c. Tunnelling isn't calculated again for the mean values without four-phonon scattering and with one isotope of each element, but is held at 0.70 W/(m K).", "By the fitted force constants, the lowest optical mode at Γ is 52 cm⁻¹, with 72% of its kinetic energy on O (34% on O6 and 11% on O7) and 19% on Na; and the lowest mode of the waves that double the cell, at q = (0, 1/2, 1/2), is 25 cm⁻¹, with 65% of its kinetic energy on O (19% on O6 and 13% on O2) and 26% on Na (17% on Na1). Under 40 cm⁻¹ the fit can be off by tens of cm⁻¹, and can hide a weak instability. A mode can be low because its atoms are heavy, so these shares needn't show which atom is held most loosely.", "At 300 K its phonons are strongly damped. Heat then also shifts their frequencies, which is left out, and can change the value by a third or more. The widths and the four-phonon share may be too high, and the conductivity too low, since the crystal has stiff bonds, with phonons up to 1233 cm⁻¹, and where such bonds swing, as in a molecular ion, this method can overstate four-phonon scattering.", "A separate calculation of its harmonic spectrum, by frozen waves, found no imaginary mode at its own wavevectors."]}, "run_times": {"this_property": ["Drawing of randomly displaced supercells: 7 s on 4 vCPUs (AMD EPYC).", "r²SCAN+U single point, 74 runs (spin-polarised): from 18 s (144 atoms, 2 k-points) to 3.4 min (240 atoms, 2 k-points) on 16 vCPUs, summing to 87 min.", "PBEsol+U single point, 2 runs (48 atoms, spin-polarised): 21 s (24 k-points) and 36 s (72 k-points) on 16 vCPUs (AMD EPYC).", "PBEsol+U relaxation (48 atoms, 24 k-points, spin-polarised, 9 steps): 56 s on 16 vCPUs (AMD EPYC).", "PBEsol+U single point with band energies, 2 runs (48 atoms, 72 k-points, spin-polarised): 96 s (bands at 29 k-points) and 98 s (bands at 77 k-points) on 16 vCPUs.", "PBEsol+U DFPT permittivity and Born charges with their ground state (48 atoms, 24 k-points, further k-points of its own for the field's response, spin-polarised): 3.0 min on 16 vCPUs (Intel Xeon).", "phono3py and FourPhonon, phonon Boltzmann transport with three-phonon scattering and randomly sampled four-phonon processes, after a fit of force constants to given forces (24 atoms, 245 three-phonon q-points): 20 min on 16 vCPUs (AMD EPYC).", "Together these used 31 vCPU-hours."]}}